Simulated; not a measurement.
{"formula": "NaRa2AmO6", "space_group": "Fm-3m", "property": "effective masses", "method": {"name": "r²SCAN without spin–orbit coupling or phonons, as the bare bands' conductivity masses, averaged over each edge's carriers at 300 K", "program": "The DFT code and BoltzTraP2 26.3.1"}, "notes": ["The distance to the next band is the least at one k-point, among the states within 0.1 eV of the edge.", "Values are capped at 50 mₑ. A heavier mass is only rough, and the interpolation's noise can make it far too light.", "In reality an actinide's 5f bands are much changed by spin–orbit coupling and by correlation, which are left out, so the figures for any edge that is made of them are only a rough guide.", "Coordinates of k are in the reciprocal axes of the conventional cell.", "The remaining notes are on the crystal's structure and ground state.", "Nearly all the compounds of Am and Ra from which the hull is built are copies of like elements' compounds, so a missing competing phase is likelier than usual.", "In our tests against measurement, r²SCAN bound trivalent americium too weakly, by about 0.8 eV for each Am atom, and tetravalent by 0.4. So it can make americium divalent where it really isn't.", "The gap in r²SCAN is typically 20 to 30% too narrow, by our tests."], "caution": "Some of these results are doubtful; see the notes after them.", "structure": {"cell": {"a": 8.618}, "sites": [["Na", "4a", 0, 0, 0], ["Ra", "8c", 0.25, 0.25, 0.25], ["Am", "4b", 0.5, 0.5, 0.5], ["O", "24e", 0.2702, 0, 0]], "relaxed_in": "r²SCAN", "starting_structure": "a guess, made by putting other elements into another crystal's structure, with its cell estimated from like compounds, by learned potentials and a fit to DFT's volumes"}, "values": {"electron_mass_mₑ": 27, "electron_density_of_states_mass_mₑ": "over 50", "conduction_bottom_at": "L", "distance_to_the_next_conduction_band_eV": 0.0, "hole_mass_mₑ": "over 50", "hole_density_of_states_mass_mₑ": "over 50", "valence_top_at": "W", "distance_to_the_next_valence_band_eV": 0.71}, "ground_state": {"method": "r²SCAN", "program": "dft", "energy_above_hull_meV_per_atom": 7, "magnetic_order": "none"}, "notes_on_the_results": {"notes": ["The conduction band comes within 0.02 eV of its bottom at a point near k = (0.54, 0.54, 0) too.", "Electrons, whose edge lies at L: 27.4 mₑ in all directions. Their band comes within 0.02 eV of that edge at a point near k = (0.54, 0.54, 0), where the gap counts as direct. Their density-of-states mass, with all bands and valleys, is 54 mₑ. Two bands meet at the edge, to within 5 meV.", "The valence band comes within 0.02 eV of its top at a point near k = (0.54, 0.54, 0) too.", "Holes, whose edge lies at W: 550 mₑ in all directions. Their band comes within 0.02 eV of that edge at a point near k = (0.54, 0.54, 0), where the gap counts as direct. Their density-of-states mass, with all bands and valleys, is 52 mₑ. At the edge's own wavevector, the next band lies 0.79 eV lower. Among the states within 0.1 eV of the edge, that vertical distance falls to about 0.71 eV.", "With spin–orbit coupling the conduction bottom is at X, so the electrons' masses may differ from these.", "With spin–orbit coupling the valence top is at Γ, so the holes' masses may differ from these.", "The gap of these bands, 1.62 eV, is well under HSE06's with spin–orbit coupling, 3.29, so their edges may be other states than the real ones, or have other shapes.", "The remaining notes are on the crystal's structure and ground state.", "The crystal lies 7 meV per atom above another structure of this formula, one built by analogy with a form of NaBa₂UO₆, in space group Fm-3m too but with its atoms arranged differently."], "on_the_method": {"known_error": "We have no test on bands as narrow as its electrons' and holes', whose masses depend strongly on the functional, and whose real carriers often hop as small polarons."}}, "run_times": {"this_property": ["r²SCAN single point with band energies, 3 runs (10 atoms, 4×4×4 k-mesh): from 7 s (bands at 1 k-point) to 23 s (bands at 99 k-points) on 4 vCPUs (Intel Xeon), summing to 40 s.", "r²SCAN single point with band energies, 2 runs (10 atoms, 4×4×4 k-mesh, bands at 320 k-points): 15 to 16 s each on 16 vCPUs (Intel Xeon).", "BoltzTraP2, band interpolation and Boltzmann transport (10 atoms, 4 bands, 83 irreducible k-points): 6 s on 4 vCPUs (AMD EPYC).", "Together these used 11 vCPU-minutes."]}}